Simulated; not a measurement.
{"formula": "SrLa4P5", "space_group": "Immm", "property": "Bader charges", "method": {"name": "r²SCAN+rVV10, with Bader's analysis of the density", "program": "our DFT code", "known_error": "In our tests on over 100 crystals, our DFT code's and VASP's mean charges of an element differed by 0.01 e in the median, and by about 0.3 e at most, in perchlorates, where our DFT code's match a calculation with all the electrons."}, "notes": ["Sites are numbered by element in the order of the structure's list, and are given only where an element's atoms differ by 0.05 e or more.", "A Bader charge is not an oxidation state: in a salt it's usually smaller, and in an alloy it also counts how the atoms share the space.", "Our own script averages the atoms' charges, and gives any maximum of the density on a bond between two like atoms of a non-metal or metalloid to those atoms.", "Electrons between the atoms, as in an electride, count as an atom's unless the density has a maximum there."], "values": {"mean_charges_e": {"Sr": 1.43, "La": 1.71, "P": -1.65}, "charges_of_unlike_sites_e": {"P1": -1.69, "P2": -1.65, "P3": -1.63}, "mean_basin_volumes_Å3": {"Sr": 19.2, "La": 22.5, "P": 34.1}}, "structure": {"cell": {"a": 4.292, "b": 6.06, "c": 21.496}, "sites": [["Sr", "2a", 0, 0, 0], ["La", "4i", 0, 0, 0.2002], ["La", "4i", 0, 0, 0.4014], ["P", "2d", 0.5, 0, 0.5], ["P", "4j", 0.5, 0, 0.1062], ["P", "4j", 0.5, 0, 0.3015]], "relaxed_in": "r²SCAN+rVV10", "starting_structure": "a calculated one from the Alexandria database"}, "ground_state": {"method": "r²SCAN+rVV10", "program": "our DFT code", "energy_above_hull_meV_per_atom": 77, "magnetic_order": "none"}, "repeats": [{"of": "Bader's analysis", "report": ["The program critic2 divided VASP's r²SCAN+rVV10 density of our DFT code's structure among the atoms by Bader's method.", "Bader charges, in e, as each element's mean: Sr +1.42, La +1.69 and P −1.64.", "Where an element's atoms differ, their charges by site are: P1 −1.68, P2 −1.63 and P3 −1.62."]}], "run_times": {"this_property": ["Our DFT code, r²SCAN+rVV10 single point with Bader charges (10 atoms, 336 k-points): 20 s on 16 vCPUs (Intel Xeon)."]}}